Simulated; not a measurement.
{"formula": "InOF", "space_group": "Pmmn", "property": "Bader charges", "method": {"name": "r²SCAN+rVV10, with Bader's analysis of the density", "program": "our DFT code", "known_error": "In our tests on over 100 crystals, our DFT code's and VASP's mean charges of an element differed by 0.01 e in the median, and by about 0.3 e at most, in perchlorates, where our DFT code's match a calculation with all the electrons."}, "notes": ["A Bader charge is not an oxidation state: in a salt it's usually smaller, and in an alloy it also counts how the atoms share the space.", "Our own script averages the atoms' charges, and gives any maximum of the density on a bond between two like atoms of a non-metal or metalloid to those atoms.", "The remaining notes are on the crystal's structure and ground state.", "The gap of an oxide of Zn, Cd, In or tetravalent Sn in r²SCAN+rVV10 is often half the real one."], "caution": "The crystal's structure or ground state is in some doubt; see the notes after the results.", "values": {"mean_charges_e": {"In": 2.05, "O": -1.29, "F": -0.77}, "mean_basin_volumes_Å3": {"In": 11.6, "O": 13.0, "F": 13.6}}, "structure": {"origin_choice": 2, "cell": {"a": 3.394, "b": 4.038, "c": 5.577}, "sites": [["In", "2a", 0.25, 0.25, 0.1849], ["O", "2b", 0.25, 0.75, 0.0751], ["F", "2b", 0.25, 0.75, 0.5799]], "relaxed_in": "r²SCAN+rVV10", "starting_structure": "a guess, made by putting other elements into a known structure and scaling its cell"}, "ground_state": {"method": "r²SCAN+rVV10", "program": "our DFT code", "energy_above_hull_meV_per_atom": 70, "magnetic_order": "none"}, "notes_on_the_results": {"notes": ["The remaining notes are on the crystal's structure and ground state.", "The crystal's relaxation moved far from the starting structure.", "The crystal lies 70 meV per atom above another structure of this formula, one from the Materials Project in space group Fddd."]}, "run_times": {"this_property": ["Our DFT code, r²SCAN+rVV10 single point with Bader charges (6 atoms, 480 k-points): 15 s on 4 vCPUs (Intel Xeon)."]}}